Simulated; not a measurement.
{"material": "amorphous Al₅₅B₄₅ oxynitride with 10% N", "family": "silicate glasses and oxynitrides", "design": {"base": "Al", "second": "B", "second_percent": 45, "third": null, "third_percent": 0, "fourth": null, "fourth_percent": 0, "nitrogen": 10}, "nominal_atomic_percent": {"Al": 22.65, "B": 18.53, "N": 5.88, "O": 52.94}, "method": "One cell of this glass, which learned potentials quenched from the melt and DFT then relaxed. One cell's values scatter about the glass's. Springs kept the hot anions from pairing. So fast a quench leaves more disorder than a real glass has, and the composition may really crystallise or unmix. VASP then calculated the cells in r²SCAN+rVV10 at one k-point, without spin. A cell counts as relaxed if no force is over 0.15 eV/Å. A learned potential proposes how the ions follow a strain or a field, and directions in which it slides are pinned. That can leave one cell's modulus a fifth too high. The moduli are Voigt's averages, an upper bound. Neighbours are counted within 1.32 times the cation's usual distance to its three nearest anions, and their means are over the cations. The mean bond length averages each kind of bond's median. The formation energy is from the elements' crystals and molecules, whose runs had their own cutoff and k-meshes, with no correction. The electrons' responses are plain r²SCAN's. The spectrum is of independent electrons on a finer mesh, with the empty bands raised by HSE06's shift. Tauc's line is fitted where α is 30,000 to 200,000 per cm, and no gap is given where it ends well below the cells' lowest transitions. The index is at 633 nm, from ε∞ in a finite field, with that spectrum's dispersion.", "check_against_measurements": {"summary": "Against measurements on dense films and bulk glasses of oxides and oxynitrides, this method's mean error, and its root-mean-square error in a change, were: density 1% low and 5% (45 cases); Young's modulus 18% low and 21% (29 cases); index 1% high and 3% (34 cases); dielectric constant κ 3% low and 37% (76 cases); Tauc gap 13% low and 23% (31 cases, and 1 with no value). Over amorphous materials of all sorts, they were 1% high and 2% for 50 bond lengths, and 1% high and 13% for 53 coordination numbers. No formation energy or thermal conductivity was compared.", "properties": {"density": {"bar": "met", "least_change_taken_as_resolved": "12%"}, "Young's modulus": {"bar": "missed, with an error in a change of 21% (23% among films), against a bar of 11% and 64% for predicting no change", "least_change_taken_as_resolved": "26%"}, "refractive index": {"bar": "missed, with an error in a change of 4.1% among films, against a bar of 3.5% and 19% for predicting no change", "least_change_taken_as_resolved": "7%"}, "dielectric constant κ": {"bar": "missed, with an error in a change of 37% (45% among films), against a bar of 15% and 90% for predicting no change", "least_change_taken_as_resolved": "57%"}, "Tauc gap": {"bar": "missed, with an error in a change of 23%, against a bar of 9% and 39% for predicting no change", "least_change_taken_as_resolved": "26%"}, "mean bond length": {"bar": "missed, with an error in a change of 2.7% among films, against a bar of 2% and 22% for predicting no change", "least_change_taken_as_resolved": "4%"}, "mean coordination number": {"bar": "missed, with an error in a change of 13% (15% among films), against a bar of 10% and 69% for predicting no change", "least_change_taken_as_resolved": "17%"}}}, "atoms_in_the_cell": {"Al": 23, "B": 19, "N": 6, "O": 54}, "density_g_per_cm3": 2.596, "youngs_modulus_gpa": 111.465, "mean_coordination": 3.905, "mean_bond_length_angstrom": 1.669, "formation_energy_ev_per_atom": -2.694, "bulk_modulus_gpa": 82.159, "shear_modulus_gpa": 43.75, "failures": [], "structure_from_the_learned_potential": {"cubic_cell_side_angstrom": 10.429, "positions_angstrom": {"Al": [[7.029, 1.124, 8.792], [4.835, 9.937, 7.17], [1.831, 7.796, 10.382], [3.432, 0.501, 5.246], [4.653, 5.676, 8.217], [4.966, 2.116, 2.992], [9.953, 4.448, 3.566], [7.72, 9.421, 7.125], [10.292, 2.089, 1.258], [2.226, 9.205, 7.564], [9.113, 3.787, 9.024], [1.036, 1.865, 8.722], [0.785, 3.386, 6.278], [10.117, 8.259, 5.411], [8.554, 2.3, 6.612], [2.952, 2.344, 0.656], [6.348, 3.737, 7.402], [7.239, 7.776, 1.39], [3.21, 5.091, 3.001], [3.622, 2.303, 7.983], [4.893, 8.82, 9.682], [2.083, 6.108, 8.019], [7.136, 6.587, 8.812]], "B": [[1.779, 0.799, 2.775], [2.977, 6.192, 5.559], [6.051, 10.375, 4.663], [0.02, 9.84, 7.659], [4.348, 7.179, 1.183], [7.837, 5.207, 0.663], [9.347, 7.186, 3.035], [7.139, 3.549, 4.55], [8.535, 10.34, 0.479], [5.124, 0.963, 0.168], [0.459, 5.805, 6.072], [0.733, 5.873, 1.899], [8.435, 10.2, 4.415], [8.912, 6.604, 7.372], [2.58, 2.699, 4.104], [7.097, 4.208, 2.771], [9.77, 1.789, 4.006], [3.226, 5.175, 0.333], [0.474, 9.844, 1.39]], "N": [[2.359, 1.258, 3.981], [9.942, 2.707, 2.937], [6.344, 3.181, 3.386], [9.841, 6.78, 6.383], [3.857, 5.847, 1.427], [7.197, 3.292, 5.882]], "O": [[5.978, 9.634, 5.791], [0.658, 9.28, 6.521], [1.66, 1.666, 1.642], [9.241, 9.659, 8.084], [8.602, 9.274, 5.421], [0.034, 2.609, 10.014], [8.711, 4.317, 0.23], [2.095, 3.484, 5.019], [9.799, 5.934, 2.388], [8.79, 5.578, 8.329], [6.267, 9.731, 8.328], [3.548, 8.028, 0.372], [5.531, 7.691, 1.548], [4.56, 1.777, 1.26], [0.748, 9.028, 0.414], [1.034, 0.089, 8.348], [1.649, 6.556, 5.543], [10.278, 7.847, 3.723], [1.115, 6.417, 0.756], [5.437, 7.2, 9.095], [4.601, 3.762, 7.868], [1.705, 7.72, 8.583], [4.259, 1.193, 6.735], [6.322, 5.415, 7.788], [5.393, 1.613, 9.425], [5.243, 10.108, 0.415], [3.736, 9.437, 8.492], [9.796, 0.304, 1.175], [7.697, 0.853, 7.108], [8.066, 7.488, 2.873], [2.742, 1.76, 9.48], [1.412, 5.081, 2.776], [1.259, 10.0, 2.526], [9.474, 0.431, 3.858], [2.655, 3.993, 0.562], [3.546, 3.258, 3.207], [7.872, 7.589, 7.564], [7.526, 2.95, 8.502], [9.928, 2.894, 7.636], [7.188, 0.116, 3.95], [0.992, 5.023, 7.261], [7.635, 6.491, 0.13], [6.932, 4.906, 1.649], [3.701, 5.886, 4.482], [3.206, 5.614, 9.374], [10.396, 4.717, 5.232], [8.049, 4.509, 3.79], [1.948, 2.499, 7.336], [8.031, 9.134, 0.678], [3.517, 6.21, 6.903], [3.276, 9.419, 6.092], [8.024, 0.93, 10.222], [4.937, 0.662, 4.158], [9.888, 2.159, 5.353]]}}, "structure_relaxed_by_dft": {"cubic_cell_side_angstrom": 10.43, "positions_angstrom": {"Al": [[7.037, 1.121, 8.79], [4.84, 9.938, 7.179], [1.821, 7.786, 10.377], [3.433, 0.503, 5.255], [4.653, 5.681, 8.22], [4.96, 2.115, 2.986], [9.937, 4.449, 3.573], [7.717, 9.417, 7.122], [10.301, 2.098, 1.255], [2.226, 9.206, 7.566], [9.113, 3.794, 9.02], [1.032, 1.87, 8.714], [0.78, 3.389, 6.275], [10.131, 8.264, 5.409], [8.556, 2.305, 6.617], [2.95, 2.343, 0.651], [6.337, 3.73, 7.404], [7.238, 7.788, 1.391], [3.214, 5.088, 2.999], [3.614, 2.304, 7.98], [4.879, 8.818, 9.693], [2.084, 6.114, 8.014], [7.134, 6.589, 8.813]], "B": [[1.794, 0.797, 2.782], [2.985, 6.208, 5.556], [6.054, 10.375, 4.662], [0.014, 9.832, 7.671], [4.347, 7.176, 1.187], [7.845, 5.214, 0.66], [9.344, 7.193, 3.035], [7.137, 3.542, 4.552], [8.545, 10.344, 0.486], [5.128, 0.965, 0.165], [0.452, 5.811, 6.076], [0.734, 5.866, 1.895], [8.442, 10.188, 4.409], [8.91, 6.608, 7.368], [2.577, 2.707, 4.103], [7.096, 4.201, 2.77], [9.776, 1.796, 4.005], [3.218, 5.177, 0.331], [0.481, 9.842, 1.397]], "N": [[2.358, 1.262, 3.991], [9.939, 2.713, 2.933], [6.346, 3.173, 3.388], [9.841, 6.788, 6.383], [3.854, 5.847, 1.424], [7.186, 3.284, 5.885]], "O": [[5.988, 9.642, 5.801], [0.66, 9.283, 6.522], [1.665, 1.667, 1.646], [9.238, 9.626, 8.097], [8.61, 9.271, 5.427], [0.044, 2.617, 10.012], [8.725, 4.327, 0.223], [2.094, 3.489, 5.022], [9.8, 5.935, 2.39], [8.788, 5.578, 8.325], [6.271, 9.736, 8.33], [3.536, 8.029, 0.375], [5.534, 7.692, 1.546], [4.563, 1.786, 1.255], [0.746, 9.015, 0.425], [1.03, 0.091, 8.354], [1.651, 6.572, 5.557], [10.282, 7.856, 3.72], [1.11, 6.402, 0.741], [5.433, 7.204, 9.101], [4.587, 3.766, 7.866], [1.708, 7.727, 8.578], [4.263, 1.193, 6.743], [6.324, 5.406, 7.805], [5.401, 1.614, 9.419], [5.237, 10.107, 0.417], [3.734, 9.443, 8.498], [9.806, 0.31, 1.178], [7.72, 0.848, 7.115], [8.062, 7.488, 2.874], [2.739, 1.76, 9.474], [1.417, 5.08, 2.777], [1.27, 9.999, 2.529], [9.482, 0.432, 3.866], [2.654, 3.991, 0.555], [3.549, 3.263, 3.202], [7.861, 7.59, 7.558], [7.531, 2.951, 8.495], [9.931, 2.895, 7.641], [7.191, 0.097, 3.937], [0.996, 5.018, 7.271], [7.634, 6.502, 0.131], [6.943, 4.896, 1.645], [3.701, 5.891, 4.476], [3.2, 5.62, 9.37], [10.393, 4.723, 5.233], [8.054, 4.506, 3.799], [1.944, 2.48, 7.318], [8.055, 9.13, 0.689], [3.523, 6.222, 6.905], [3.283, 9.418, 6.097], [8.024, 0.93, 10.226], [4.938, 0.67, 4.163], [9.889, 2.172, 5.356]]}}, "run_times": ["melt and quench on the learned potential PET-MAD-S 1.6 (with VASP's single points, to correct its pressure), 6 runs (102 atoms): 5,255 to 8,296 s each on 4 vCPUs (AMD EPYC).", "r²SCAN+rVV10 relaxation in VASP, 6 runs (102 atoms): 294 to 327 s each on 16 vCPUs (AMD EPYC).", "r²SCAN response to a field in VASP, 4 runs (102 atoms): 407 to 855 s each on 16 vCPUs (AMD EPYC, Intel Xeon).", "r²SCAN+rVV10 force constants in VASP, 4 runs (102 atoms): 487 to 730 s each on 16 vCPUs (AMD EPYC).", "r²SCAN+rVV10 elastic constants in VASP, 6 runs (102 atoms): 530 to 1,111 s each on 16 vCPUs (AMD EPYC, Intel Xeon).", "HSE06 levels in VASP, 4 runs (102 atoms): 68 to 129 s each on 16 vCPUs (AMD EPYC, Intel Xeon).", "r²SCAN optical spectrum in VASP, 4 runs (102 atoms): 299 to 766 s each on 16 vCPUs (AMD EPYC, Intel Xeon)."]}